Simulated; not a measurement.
{"formula": "ZnO", "crystal": "ZnO", "space_group": "P6_3mc", "property": "how much a point defect lowers the lattice thermal conductivity", "of": {"defect": "P between the atoms", "charge": 5, "unpaired_electrons": 0, "masses_amu": {"P": 31.0}, "1e20_per_cm3_as_percent_of_the_atoms": 0.12}, "method": {"programs": "VASP 6.6.1, with our own scripts for the relaxations and force constants", "steps": ["The defect's spin and starting structure were taken from a separate search of ours in VASP, among several structures.", "The aim was to relax it in r²SCAN in supercells of 72 and 192 sites, and in HSE06 and PBEsol in 72, in a uniform background charge, and to take its force constants from moving the nearby atoms by ±0.02 Å, for its scattering of phonons. The runs have a cutoff of 420 eV and one k-point, away from Γ, but for r²SCAN's relaxation in the small supercell, which has 3 symmetric ones."], "sites_in_the_supercells": {"small": 72, "large": 192}}, "structure": {"host": {"cell_in_Å": {"r²SCAN": {"a": 3.241, "c": 5.22}, "HSE06": {"a": 3.255, "c": 5.244}, "PBEsol": {"a": 3.236, "c": 5.225}}, "sites_in_r²SCAN": [["Zn", "2b", 0.3333, 0.6667, -0.0003], ["O", "2b", 0.3333, 0.6667, 0.3793]], "starting_structure": "a measured one from the Crystallography Open Database"}}, "notes": ["VASP prints its BRMIX warning once in a charged cell's first, rough run, since that starts from neutral atoms' density. That one is harmless."], "run_times": ["r²SCAN relaxation in VASP, 6 runs (73 atoms): 328 to 1,615 s each on 32 vCPUs (AMD EPYC).", "r²SCAN relaxation in VASP, 2 runs (73 atoms): 198 to 221 s each on 16 vCPUs (AMD EPYC).", "r²SCAN force constants in VASP, 7 runs (73 atoms): 957 to 3,609 s each on 16 vCPUs (AMD EPYC, Intel Xeon).", "the change in the force constants, and the supercell's stability, 2 runs: 2 s each on 4 vCPUs (AMD EPYC)."]}